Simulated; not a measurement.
{"formula": "BaMg9Zn3", "space_group": "C2/m", "property": "electric field gradients and quadrupole couplings", "method": {"name": "r²SCAN", "program": "dft", "known_error": "In our tests on 74 crystals, 83 quadrupole couplings of various elements lay typically 10% from the measured ones, and within 25% four times in five, though small ones can be far off."}, "notes": ["The gradients are for atoms at rest. Vzz is the tensor's principal value of largest size. A coupling is the size of eQVzz/h, for the isotope's tabulated quadrupole moment Q (Stone, IAEA, INDC(NDS)-0833, 2021). A site's number counts its element's sites in the structure's order."], "caution": "Some of these results are doubtful; see the notes after them.", "structure": {"cell": {"a": 5.615, "b": 14.484, "c": 7.588, "beta": 109.87}, "sites": [["Ba", "2a", 0, 0, 0], ["Mg", "2c", 0, 0, 0.5], ["Mg", "8j", 0.0975, 0.3864, 0.2181], ["Mg", "8j", 0.164, 0.1805, 0.3461], ["Zn", "2d", 0, 0.5, 0.5], ["Zn", "4e", 0.25, 0.25, 0]], "relaxed_in": "r²SCAN", "starting_structure": "a calculated one from the Alexandria database"}, "values": {"sites": {"Ba": {"Vzz_1e21_V_per_m2": 1.99, "asymmetry": 0.84, "isotope": "137Ba", "quadrupole_coupling_size_MHz": 11.3, "highest_NQR_line_MHz": 6.3}, "Mg1": {"Vzz_1e21_V_per_m2": -0.37, "asymmetry": 0.05, "isotope": "25Mg", "quadrupole_coupling_size_MHz": 1.8, "highest_NQR_line_MHz": 0.539}, "Mg2": {"Vzz_1e21_V_per_m2": -0.63, "asymmetry": 0.82, "isotope": "25Mg", "quadrupole_coupling_size_MHz": 3.05, "highest_NQR_line_MHz": 0.831}, "Mg3": {"Vzz_1e21_V_per_m2": 0.24, "asymmetry": 0.5, "isotope": "25Mg", "quadrupole_coupling_size_MHz": 1.15, "highest_NQR_line_MHz": 0.331}, "Zn1": {"Vzz_1e21_V_per_m2": -1.22, "asymmetry": 0.7, "Vzz_axis": "at 68° to its shortest bond (to Mg)", "isotope": "67Zn", "quadrupole_coupling_size_MHz": 3.61, "highest_NQR_line_MHz": 1.0}, "Zn2": {"Vzz_1e21_V_per_m2": -0.89, "asymmetry": 0.32, "Vzz_axis": "at 88° to its shortest bond (to Zn)", "isotope": "67Zn", "quadrupole_coupling_size_MHz": 2.63, "highest_NQR_line_MHz": 0.772}}}, "ground_state": {"method": "r²SCAN", "program": "dft", "energy_above_hull_meV_per_atom": 28, "magnetic_order": "none"}, "notes_on_the_results": {"notes": ["At Zn1, a coarser mesh of k-points changes the gradient by 12%.", "At Zn2, a coarser mesh of k-points changes the gradient by 11%.", "At Ba, Mg1, Mg2 and Mg3, a coarser mesh of k-points may change the gradient by up to a quarter, or by 0.04 × 10²¹ V/m² where it is small.", "Where the asymmetry is near 1, Vzz's sign and axis say little."]}, "run_times": {"this_property": ["r²SCAN single point with electric field gradients, 2 runs (13 atoms): 16 s (375 k-points) and 33 s (768 k-points) on 16 vCPUs (AMD EPYC)."]}}